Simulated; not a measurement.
{"material": "amorphous Ge₅₈Si₄₂ oxide", "family": "optical oxide films and glasses", "design": {"base": "Si", "second": "Ge", "second_percent": 58, "third": null, "third_percent": 0, "fourth": null, "fourth_percent": 0}, "nominal_atomic_percent": {"Ge": 19.33, "O": 66.67, "Si": 14.0}, "method": "One cell of this glass, which learned potentials quenched from the melt and DFT then relaxed. One cell's values scatter about the glass's. Springs kept the hot anions from pairing. So fast a quench leaves more disorder than a real glass has, and the composition may really crystallise or unmix. VASP then calculated the cells in r²SCAN+rVV10 at one k-point, without spin. A cell counts as relaxed if no force is over 0.15 eV/Å. A learned potential proposes how the ions follow a strain or a field, and directions in which it slides are pinned. That can leave one cell's modulus a fifth too high. The moduli are Voigt's averages, an upper bound. Neighbours are counted within 1.32 times the cation's usual distance to its three nearest anions, and their means are over the cations. The mean bond length averages each kind of bond's median. The formation energy is from the elements' crystals and molecules, whose runs had their own cutoff and k-meshes, with no correction. The electrons' responses are plain r²SCAN's. The spectrum is of independent electrons on a finer mesh, with the empty bands raised by HSE06's shift. Tauc's line is fitted where α is 30,000 to 200,000 per cm, and no gap is given where it ends well below the cells' lowest transitions. The index is at 633 nm, from ε∞ in a finite field, with that spectrum's dispersion.", "check_against_measurements": {"summary": "Against measurements on dense films and bulk glasses of oxides and oxynitrides, this method's mean error, and its root-mean-square error in a change, were: density 1% low and 5% (45 cases); Young's modulus 18% low and 21% (29 cases); index 1% high and 3% (34 cases); dielectric constant κ 3% low and 37% (76 cases); Tauc gap 13% low and 23% (31 cases, and 1 with no value). Over amorphous materials of all sorts, they were 1% high and 2% for 50 bond lengths, and 1% high and 13% for 53 coordination numbers. No formation energy or thermal conductivity was compared.", "properties": {"density": {"bar": "met", "least_change_taken_as_resolved": "12%"}, "Young's modulus": {"bar": "missed, with an error in a change of 21% (23% among films), against a bar of 11% and 64% for predicting no change", "least_change_taken_as_resolved": "26%"}, "refractive index": {"bar": "missed, with an error in a change of 4.1% among films, against a bar of 3.5% and 19% for predicting no change", "least_change_taken_as_resolved": "7%"}, "dielectric constant κ": {"bar": "missed, with an error in a change of 37% (45% among films), against a bar of 15% and 90% for predicting no change", "least_change_taken_as_resolved": "57%"}, "Tauc gap": {"bar": "missed, with an error in a change of 23%, against a bar of 9% and 39% for predicting no change", "least_change_taken_as_resolved": "26%"}, "mean bond length": {"bar": "missed, with an error in a change of 2.7% among films, against a bar of 2% and 22% for predicting no change", "least_change_taken_as_resolved": "4%"}, "mean coordination number": {"bar": "missed, with an error in a change of 13% (15% among films), against a bar of 10% and 69% for predicting no change", "least_change_taken_as_resolved": "17%"}}}, "atoms_in_the_cell": {"Ge": 19, "O": 66, "Si": 14}, "density_g_per_cm3": 3.127, "youngs_modulus_gpa": 55.378, "mean_coordination": 4.0, "mean_bond_length_angstrom": 1.695, "formation_energy_ev_per_atom": -2.246, "static_dielectric_constant": 4.768, "refractive_index": 1.569, "tauc_gap_ev": 5.335, "bulk_modulus_gpa": 29.139, "shear_modulus_gpa": 23.4, "electronic_dielectric_constant": 2.425, "hse06_gap_between_levels_at_gamma_ev": 5.447, "failures": [], "structure_from_the_learned_potential": {"cubic_cell_side_angstrom": 11.524, "positions_angstrom": {"Ge": [[3.778, 4.278, 7.147], [2.0, 4.896, 0.538], [4.269, 10.373, 7.412], [3.703, 10.812, 1.827], [5.93, 8.75, 1.36], [3.126, 2.085, 0.358], [0.133, 7.526, 5.251], [6.66, 7.957, 4.423], [7.017, 8.74, 7.687], [7.037, 2.385, 4.421], [2.274, 8.094, 2.878], [4.356, 1.749, 8.861], [8.119, 9.864, 10.534], [4.812, 0.298, 4.605], [0.395, 10.327, 6.064], [10.724, 3.797, 8.71], [10.777, 4.694, 2.05], [8.539, 2.654, 7.048], [5.419, 6.417, 9.096]], "O": [[3.426, 1.395, 4.745], [10.748, 3.193, 2.947], [4.86, 0.049, 2.887], [2.85, 0.403, 0.77], [4.601, 10.461, 5.691], [1.747, 3.164, 0.491], [2.086, 4.346, 7.522], [8.263, 9.188, 8.89], [9.644, 1.893, 0.949], [9.627, 9.867, 11.414], [8.219, 2.356, 3.167], [7.703, 0.029, 10.435], [9.822, 1.978, 6.06], [6.413, 0.862, 5.015], [2.33, 7.639, 1.192], [7.126, 8.874, 0.083], [4.286, 2.621, 7.335], [3.008, 9.236, 7.788], [11.119, 10.285, 4.507], [1.973, 10.991, 5.701], [4.198, 7.59, 9.486], [5.57, 6.658, 4.799], [4.683, 9.827, 0.777], [4.083, 4.981, 3.036], [9.59, 4.483, 0.74], [5.781, 9.883, 8.143], [3.348, 2.317, 10.158], [5.313, 7.122, 1.34], [5.699, 3.18, 3.705], [7.221, 8.761, 5.913], [6.637, 7.071, 8.051], [0.917, 5.243, 1.896], [9.595, 8.429, 2.221], [3.716, 5.211, 0.306], [8.047, 1.417, 8.18], [11.205, 11.508, 7.121], [0.434, 8.679, 6.558], [7.866, 7.042, 3.587], [1.333, 6.029, 10.898], [6.007, 4.57, 1.369], [9.967, 7.67, 4.89], [2.732, 9.784, 2.877], [11.426, 10.262, 1.822], [11.408, 8.06, 0.347], [10.693, 3.247, 10.347], [10.118, 5.908, 3.05], [7.413, 3.269, 5.882], [11.435, 5.352, 8.45], [0.902, 1.847, 5.59], [1.872, 8.497, 10.169], [0.679, 6.037, 5.97], [6.168, 9.069, 3.109], [2.06, 6.878, 8.077], [4.247, 2.634, 1.582], [3.801, 4.996, 5.582], [0.719, 7.904, 3.631], [5.897, 1.749, 9.636], [8.134, 2.69, 10.558], [10.128, 0.61, 3.134], [3.215, 7.196, 4.02], [4.803, 5.001, 8.339], [6.038, 5.878, 10.625], [9.134, 3.994, 7.988], [1.248, 0.511, 3.365], [0.046, 2.458, 7.985], [3.746, 0.213, 8.338]], "Si": [[7.472, 1.456, 9.711], [1.916, 0.847, 4.821], [5.257, 5.734, 0.51], [9.681, 2.027, 2.568], [11.398, 11.158, 3.17], [2.772, 8.068, 8.881], [11.265, 1.567, 6.689], [1.341, 7.585, 11.406], [1.174, 5.683, 7.49], [10.476, 9.162, 1.072], [9.433, 7.305, 3.39], [5.015, 3.797, 2.4], [9.468, 3.089, 11.396], [4.19, 5.948, 4.341]]}}, "structure_relaxed_by_dft": {"cubic_cell_side_angstrom": 11.453, "positions_angstrom": {"Ge": [[3.758, 4.22, 7.086], [2.001, 4.874, 0.531], [4.244, 10.302, 7.33], [3.655, 10.741, 1.79], [5.882, 8.684, 1.331], [3.043, 2.059, 0.324], [0.118, 7.468, 5.215], [6.606, 7.912, 4.382], [6.995, 8.698, 7.615], [7.007, 2.392, 4.397], [2.241, 8.03, 2.835], [4.318, 1.731, 8.809], [8.072, 9.816, 10.459], [4.808, 0.303, 4.551], [0.427, 10.252, 6.077], [10.638, 3.819, 8.68], [10.761, 4.679, 2.101], [8.447, 2.685, 7.029], [5.407, 6.375, 9.025]], "O": [[3.434, 1.415, 4.744], [10.758, 3.169, 2.984], [4.821, 0.077, 2.827], [2.768, 0.374, 0.725], [4.609, 10.37, 5.612], [1.678, 3.15, 0.496], [2.056, 4.245, 7.447], [8.242, 9.15, 8.816], [9.64, 1.896, 0.972], [9.567, 9.832, 11.36], [8.206, 2.4, 3.161], [7.642, 0.05, 10.401], [9.712, 1.974, 6.035], [6.42, 0.841, 4.964], [2.325, 7.6, 1.139], [7.074, 8.798, 0.047], [4.321, 2.578, 7.267], [2.993, 9.15, 7.682], [11.11, 10.195, 4.503], [2.001, 10.943, 5.726], [4.191, 7.555, 9.436], [5.52, 6.613, 4.783], [4.627, 9.75, 0.731], [4.047, 4.944, 2.977], [9.538, 4.489, 0.816], [5.751, 9.826, 8.092], [3.244, 2.31, 10.051], [5.288, 7.047, 1.348], [5.638, 3.119, 3.665], [7.194, 8.738, 5.845], [6.61, 7.021, 7.952], [0.965, 5.253, 1.921], [9.524, 8.376, 2.221], [3.713, 5.162, 0.243], [7.934, 1.454, 8.162], [11.113, 11.432, 7.103], [0.458, 8.592, 6.546], [7.795, 6.968, 3.547], [1.307, 5.97, 10.799], [5.99, 4.496, 1.34], [9.87, 7.654, 4.902], [2.71, 9.716, 2.868], [11.383, 10.188, 1.817], [11.315, 7.987, 0.336], [10.636, 3.303, 10.325], [10.104, 5.874, 3.123], [7.317, 3.302, 5.861], [11.367, 5.358, 8.382], [0.876, 1.842, 5.575], [1.822, 8.427, 10.039], [0.673, 5.959, 5.893], [6.122, 9.032, 3.073], [2.132, 6.771, 7.971], [4.186, 2.595, 1.535], [3.761, 4.928, 5.518], [0.684, 7.838, 3.585], [5.814, 1.778, 9.677], [8.078, 2.711, 10.548], [10.085, 0.595, 3.159], [3.175, 7.145, 3.992], [4.754, 4.957, 8.296], [6.056, 5.841, 10.543], [9.042, 4.027, 7.97], [1.279, 0.512, 3.359], [11.44, 2.447, 7.97], [3.713, 0.194, 8.285]], "Si": [[7.396, 1.487, 9.705], [1.924, 0.863, 4.824], [5.255, 5.675, 0.486], [9.67, 2.022, 2.594], [11.364, 11.077, 3.17], [2.77, 7.995, 8.787], [11.158, 1.561, 6.665], [1.316, 7.53, 11.295], [1.184, 5.612, 7.409], [10.411, 9.104, 1.074], [9.363, 7.262, 3.397], [4.969, 3.742, 2.357], [9.419, 3.109, 11.375], [4.151, 5.897, 4.295]]}}, "run_times": ["melt and quench on the learned potential PET-MAD-S 1.6 (with VASP's single points, to correct its pressure), 6 runs (99 to 102 atoms): 6,990 to 15,015 s each on 4 vCPUs (AMD EPYC).", "r²SCAN+rVV10 relaxation in VASP, 6 runs (99 to 102 atoms): 698 to 1,632 s each on 16 vCPUs (AMD EPYC, Intel Xeon).", "r²SCAN response to a field in VASP, 4 runs (99 to 102 atoms): 1,025 to 2,752 s each on 16 vCPUs (AMD EPYC, Intel Xeon).", "r²SCAN response to a field in VASP (again, by damped steps, as the Born charges had missed their sum rule), 2 runs (99 atoms): 3,460 to 3,635 s each on 16 vCPUs (AMD EPYC).", "r²SCAN+rVV10 force constants in VASP, 4 runs (99 to 102 atoms): 1,392 to 1,603 s each on 16 vCPUs (AMD EPYC, Intel Xeon).", "r²SCAN+rVV10 elastic constants in VASP, 6 runs (99 to 102 atoms): 1,878 to 2,564 s each on 16 vCPUs (AMD EPYC, Intel Xeon).", "HSE06 levels in VASP, 4 runs (99 to 102 atoms): 258 to 309 s each on 16 vCPUs (AMD EPYC, Intel Xeon).", "r²SCAN optical spectrum in VASP, 4 runs (99 to 102 atoms): 527 to 1,019 s each on 16 vCPUs (Intel Xeon)."]}